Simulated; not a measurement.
{"property": "capture of carriers at a defect's level", "host": "4H-SiC", "formula": "SiC", "space_group": "P6_3mc", "defect": "an interstitial Si", "symbol": "Si_i", "level": "(-1/-2)", "series": ["Capture at the levels of Si_i in 4H-SiC", "Capture at the (-1/-2) level of Si_i in 4H-SiC, alone and with a neighbouring defect", "Capture at the (-1/-2) level of interstitials in 4H-SiC", "Capture at the (-1/-2) level of interstitial Si, in several hosts"], "method": "Every value is calculated by DFT, and not measured, in our plane-wave PAW DFT code. Each is under its method's name: the screened hybrid HSE06; DD-r²SCAN, which is r²SCAN with a share of 1/ε∞ = 0.151 of unscreened exact exchange; the middle-range hybrid HISS; or plain r²SCAN, whose gap is too narrow. The cell has 160 sites, on r²SCAN's lattice, with a shifted 2×2×2 k-mesh and smooth cutoffs centred on 390 eV (HSE06, DD-r²SCAN, HISS and r²SCAN). Each charge's start came from a search of many sites, shapes and spins in r²SCAN and HSE06. HSE06 relaxed those starts. To find two states that a downhill path joins, one charge's structure is then given the other charge and relaxed. Each method relaxed both states at those spins, and followed each along the line through the minima, with closed shells kept unpolarised. Lower electronic states were searched for at both minima's structures, and not at the other points. The points take a looser SCF tolerance than the default, which moved a test's energy by under 0.2 meV. Where the carrier leaves its orbital on the defect, the difference of the two curves is extended as a straight line. Levels have Kumagai and Oba's correction (Phys. Rev. B 89, 195205), and count from that method's own band edges. The ions beyond the cell are added, as a second vibration that a point charge displaces, to the relaxation energies, Huang–Rhys factors, light, barriers and cross-sections. Cross-sections follow Alkauskas, Yan and Van de Walle (Phys. Rev. B 90, 075202), on each method's anharmonic curves. All take HSE06's electron–phonon coupling with the bands within 26 meV of the edge, uncorrected for the cell's charge, and a point charge's Sommerfeld factor at HSE06's harmonic mean mass. That analysis is by our own code. There is no spin–orbit coupling, dispersion term, vibrational entropy or narrowing of the gap by vibrations.", "lab_check": {"result": "This kind missed most of the marks that were set before it was compared with measurements. Only its levels passed. The figures are HSE06's, mostly for Si, Ge and GaN, and no gate oxide or silicon nitride was checked.", "levels": "Passed in HSE06 and DD-r²SCAN, and missed in the other two. 55 of 57 were found, and missed by 0.13 eV on average (10% of the gap), and by up to 0.67. DD-r²SCAN's missed by 0.13, HISS's by 0.18 and r²SCAN's by 0.28. Differences within a host missed by 0.14 eV, which is 90% of their mean size, though those over 0.2 eV had the right sign in 93% of pairs. The only three in oxides (Ga₂O₃ and ZnO) were all about 0.4 eV too shallow (34 to 71% of their depth). HSE06's gaps of GaN and AlN are 8% too narrow, and the other hybrids' 5 to 16% too wide. Oxides' gaps may be further off.", "relaxation_energies": "Missed. 20 were too large by 0.17 eV on average (53% of the measured mean), as an offset and not a factor, and the other hybrids' were larger still. In GaN about 0.07 eV of that comes from how the measured ones are defined. Changes within a host were good to 28%, and those over 0.1 eV had the right sign in 96% of pairs. Ten phonon energies were 37% too low, largely as they leave out the ions beyond the cell.", "light": "Missed. All 16 energies were too low, by 0.45 eV on average (17%; DD-r²SCAN's missed by 12% and HISS's by 11%) and by up to 1.3 in ZnO, though changes over 0.2 eV within a host all had the right sign. Ten widths in GaN were within 11% on average, but their order was unreliable.", "cross_sections": "Missed badly. 30 of 44 got a value. The 16 that release under three times their relaxation energy were off by a median factor of 10, and by up to 10⁵. The other 14 were off by a median factor of about 6,000, and by up to 10¹⁰ or more, nearly all too low, as were all 7 at attractive centres.", "barriers": "Missed. The cross-sections' own had a value for only 11, which missed by 0.02 eV on average, or as much as their size. Of the 16 classical barriers on the curves, 8 were under 0.1 eV, and the rest were 0.12 to 2.3 eV. So a high barrier or a small cross-section here doesn't show that the real capture is slow."}, "known_error": "A random sample, of 69 levels of 25 defects, was repeated in HSE06 in a cell about twice as large, at one k-point. In gaps over 2 eV the levels moved by 0.3% of the gap on average, the relaxation energies by 1.5% of their mean and the barriers by 5% of theirs. In narrower gaps those were 1.3%, 7% and 27%, the last mostly in a few cases. Cross-sections typically moved under twofold, but at worst by over 10⁵ (in Ge). By the later, fuller set of those repeats, about one in nine distances between the minima, and one in seven Huang–Rhys factors, moved by 10% or more. Searching 26 crossings in all coordinates changed their barriers by about 20% of their mean, and lowered 5 by over 0.1 eV. In a small cell, VASP's HSE06 repeated 172 sums of the two relaxation energies to 0.3% of their mean in the wider gaps, and to 0.5% in the narrower. In one more it ended in another electronic state, and was 55% higher. A barrier that rests on an extended curve is rough. Searching 47 defects again, with three times the random moves, found a state that was over 0.1 eV lower at 5 of their 154 stable charges (3%), all in oxides.", "definitions": "Q is the mass-weighted distance along the straight line from the higher charge's minimum (x = 0) to the lower's (x = 1). A charge's relaxation energy is its energy at the other's structure above its own minimum. Its phonon energy is from the cell's curvature along Q about that minimum, and its Huang–Rhys factor counts the phonons in its relaxation. A barrier on the curves is the least classical energy at which the two states meet, with the carrier at its band's edge. Tunnelling or a crossing off the line can make a real activation energy far lower, and a repulsive centre's field adds to it. Marcus's is (released − λ)²/4λ, for the mean relaxation energy λ, where the two are within twofold. A capture is inverted if it releases more than the final charge's relaxation energy. Light's energies are vertical ones, between the level and that band's edge. They're given where they lie in the gap and both charges keep the carrier on the defect, and don't show that it glows. A width is at half height, for a Gaussian. It takes one vibration along the line for all those in the cell, and so is narrower than they would give wherever soft and stiff ones both take part. A cross-section is for direct capture by many phonons alone, into one final structure, and is the coefficient over √(3kT/m), with the density-of-states mass. It leaves out capture through excited or hydrogen-like states, other vibrations, Auger capture and light, so a real one can be far larger. The carrier is taken to be in its band, though many oxides trap holes by themselves. A host's atom between the sites, with an empty site beside it, has sometimes just swung aside by about 1 Å, with its bonds whole. A small v is a vacancy.", "notes_with_values_in_HSE06_unless_they_name_another_method": ["Some of these results are doubtful; see the notes after them."], "band_gap_eV": {"HSE06": 3.14, "DD-r²SCAN": 3.5, "HISS": 3.68, "r²SCAN": 2.61}, "level_above_valence_band_eV": {"HSE06": 2.88, "DD-r²SCAN": 3.06, "HISS": 3.28, "r²SCAN": 2.48}, "distance_between_the_minima_u½Å": {"HSE06": 1.42, "DD-r²SCAN": 1.39, "HISS": 1.49, "r²SCAN": 1.33}, "longest_move_of_an_atom_Å": {"HSE06": 0.18, "DD-r²SCAN": 0.17, "HISS": 0.18, "r²SCAN": 0.17}, "part_of_each_relaxation_energy_from_ions_beyond_the_cell_eV": 0.09, "states": [{"charge": -1, "net_spin_μB": 1, "structure_in_HSE06": "One Si lies between the sites, with 2 C at 1.79 to 1.84 Å and 3 Si at 2.03 to 2.49 Å. One Si lies between the sites, with 2 C at 1.84 to 1.87 Å and 4 Si at 2.03 to 2.55 Å. A 4-fold site of Si is empty, 1.03 Å from the Si and 1.07 Å from the Si. Those two atoms are 2.03 Å apart.", "relaxation_energy_eV": {"HSE06": 0.48, "DD-r²SCAN": 0.55, "HISS": 0.62, "r²SCAN": 0.45}, "phonon_energy_meV": {"HSE06": 42, "DD-r²SCAN": 45, "HISS": 46, "r²SCAN": 44}, "Huang_Rhys_factor": {"HSE06": 10.0, "DD-r²SCAN": 11.0, "HISS": 12.0, "r²SCAN": 9.0}}, {"charge": -2, "net_spin_μB": 0, "structure_in_HSE06": "One Si lies between the sites, with 2 C at 1.82 to 1.88 Å and 4 Si at 2.03 to 2.59 Å. One Si lies between the sites, with 2 C at 1.83 to 1.90 Å and 4 Si at 2.03 to 2.57 Å. A 4-fold site of Si is empty, 1.05 Å from the Si and 1.07 Å from the Si. Those two atoms are 2.03 Å apart.", "relaxation_energy_eV": {"HSE06": 0.46, "DD-r²SCAN": 0.5, "HISS": 0.54, "r²SCAN": 0.44}, "phonon_energy_meV": {"HSE06": 45, "DD-r²SCAN": 47, "HISS": 47, "r²SCAN": 45}, "Huang_Rhys_factor": {"HSE06": 9.1, "DD-r²SCAN": 9.4, "HISS": 10.0, "r²SCAN": 8.4}}], "electron_capture": {"reaction": "Si_i(-1) + e⁻ → Si_i(-2)", "centre": "repulsive", "energy_released_eV": {"HSE06": 0.26, "DD-r²SCAN": 0.44, "HISS": 0.4, "r²SCAN": 0.13}, "barrier_on_the_curves_eV": {"HSE06": 0.03, "DD-r²SCAN": 0.0, "HISS": 0.01, "r²SCAN": 0.06}, "Marcus's_barrier_eV": {"HSE06": 0.02, "DD-r²SCAN": 0.0, "HISS": 0.01, "r²SCAN": 0.06}, "absorbed_light_that_frees_the_carrier_eV": {"HSE06": 0.74, "DD-r²SCAN": 0.98, "HISS": 1.02, "r²SCAN": 0.58}, "doubts_on_the_cross_section": "The coupling was taken at a minimum beyond the stretch over which the curves follow one orbital, so it may be another orbital's.", "direct_multiphonon_cross_section_at_300_K_cm²": {"HSE06": 3.3e-17, "DD-r²SCAN": 8.2e-17, "HISS": 6.3e-17, "r²SCAN": 6.5e-18}, "its_range_among_the_hybrids_in_decades": 0.4, "in_HSE06": {"coupling_eV_per_u½Å": 0.042, "coupling_taken_at": "Si_i(-2)", "Sommerfeld_factor_at_300_K": 0.014, "coefficient_at_300_K_cm³_per_s": 6.6e-10, "cross_section_cm²": {"150 K": 9.9e-18, "450 K": 5.5e-17}, "its_activation_energy_near_300_K_eV": 0.04}}, "hole_capture": {"reaction": "Si_i(-2) + h⁺ → Si_i(-1)", "centre": "attractive", "energy_released_eV": {"HSE06": 2.88, "DD-r²SCAN": 3.06, "HISS": 3.28, "r²SCAN": 2.48}, "barrier_rests_on_an_extended_curve_in": "HSE06, DD-r²SCAN, HISS and r²SCAN", "barrier_on_the_curves_eV": {"HSE06": "over 2.5", "DD-r²SCAN": "over 2.5", "HISS": "over 2.5", "r²SCAN": "over 2.5"}, "Marcus's_barrier_eV": {"HSE06": "over 2.5", "DD-r²SCAN": "over 2.5", "HISS": "over 2.5", "r²SCAN": 2.33}, "emitted_light_eV": {"HSE06": 2.4, "DD-r²SCAN": 2.52, "HISS": 2.66, "r²SCAN": 2.03}, "its_width_at_0_K_eV": {"HISS": 0.39}, "doubts_on_the_cross_section": "In HSE06 the capture releases over three times its relaxation energy, where one vibration gives far too little, and other routes usually take over. An attractive centre often captures much faster through its hydrogen-like states.", "direct_multiphonon_cross_section_at_300_K_cm²": {"HSE06": "under 1e-24", "DD-r²SCAN": "under 1e-24", "HISS": "under 1e-24", "r²SCAN": "under 1e-24"}, "in_HSE06": {"coupling_eV_per_u½Å": 0.018, "coupling_taken_at": "Si_i(-1)", "Sommerfeld_factor_at_300_K": 27.0}}, "agreement_between_methods": {"the_level_lies": {"in the gap's upper half": "HSE06, DD-r²SCAN, HISS and r²SCAN"}, "the_lower_barrier_on_the_curves_is": {"the electron's": "HSE06, DD-r²SCAN, HISS and r²SCAN"}, "the_electron's_capture_is": {"not inverted": "HSE06, DD-r²SCAN, HISS and r²SCAN"}, "the_hole's_capture_is": {"inverted": "HSE06, DD-r²SCAN, HISS and r²SCAN"}, "range_of_λ_among_the_hybrids_as_percent_of_its_mean": 21}, "atoms_in_HSE06": {"orbital_that_takes_the_carrier": "By Löwdin's projections at x = 0.5 and one k-point, which can make like atoms differ, it has 39% on Si1 (mostly p), and 6% on the half of the atoms that is furthest from the defect.", "bonds_and_near_distances_that_change_most_Å_from_-1_to_-2": ["Si1–Si7 2.915 → 2.585", "C6–Si7 1.916 → 2.029", "Si1–Si6 2.491 → 2.401", "Si1–Si5 2.436 → 2.353", "Si1–C1 1.792 → 1.824", "Si1–C3 1.844 → 1.876"], "columns": "atom | place at x = 0, in Å from the defect's middle | move to x = 1, in Å | moments at x = 0 and 1, in μB | Bader charges likewise", "nearest_atoms": ["Si1 | 0.69 0.61 0.41 | -0.12 0.13 -0.02 | 0.30 0.00 | 2.10 1.65", "Si2 | -0.81 -0.57 -0.29 | 0.02 -0.02 -0.02 | 0.03 0.00 | 1.68 1.64", "C1 | 1.97 1.01 -0.78 | -0.02 0.00 0.00 | 0.04 0.00 | -2.96 -2.96", "C2 | 0.03 -2.09 -0.90 | 0.01 -0.03 -0.01 | 0.02 0.00 | -2.93 -2.96", "C3 | 0.30 0.05 2.12 | -0.01 -0.01 -0.01 | 0.04 0.00 | -2.92 -2.92", "C4 | -1.76 0.91 -0.94 | -0.02 -0.03 -0.03 | 0.03 0.00 | -2.91 -2.90", "Si3 | -1.49 -2.83 -0.12 | 0.00 0.00 0.00 | 0.01 0.00 | 2.86 2.85", "Si4 | -3.12 -0.04 -0.13 | 0.01 -0.01 -0.01 | 0.00 0.00 | 2.86 2.87", "Si5 | 1.73 2.75 -0.13 | -0.02 -0.01 0.01 | 0.06 0.00 | 2.86 2.85", "Si6 | 0.14 1.82 2.52 | 0.00 0.00 -0.03 | 0.05 0.00 | 2.87 2.86", "Si7 | -1.40 2.57 -0.13 | 0.13 -0.08 0.05 | 0.06 0.00 | 2.81 2.71", "C5 | 0.12 3.51 -0.77 | 0.02 0.04 -0.02 | 0.02 0.00 | -2.85 -2.86", "C6 | -2.95 3.51 -0.74 | 0.04 -0.03 0.01 | 0.01 0.00 | -2.84 -2.81"], "Bader_electrons_on_no_atom_in_the_whole_cell": [1.15, 1.14]}, "curves_in_HSE06": {"columns": "x | Q in u½Å | the cell's energy in eV above its own minimum, of Si_i(-1) | of Si_i(-2). Brackets mark a point that the curve leaves out, as one charge's electrons are changing their state there or before it, and a dash one that wasn't obtained.", "points": ["-2.67 | -3.78 | 2.706 | –", "-1.96 | -2.78 | 1.408 | (2.301)", "-1.21 | -1.72 | 0.570 | 1.404", "-0.57 | -0.80 | 0.134 | 0.804", "0.00 | 0.00 | 0.000 | 0.374", "0.25 | 0.35 | 0.027 | 0.224", "0.50 | 0.71 | 0.108 | 0.106", "0.75 | 1.06 | 0.238 | 0.028", "1.00 | 1.42 | (0.391) | 0.000", "1.57 | 2.22 | (0.717) | 0.179", "2.01 | 2.85 | (1.223) | 0.647", "2.42 | 3.43 | – | 1.451", "2.80 | 3.97 | – | 2.663"]}, "host_crystal": {"primitive_cell_Å": ["3.0779 0.0000 0.0000", "-1.5390 2.6655 0.0000", "0.0000 0.0000 10.0772"], "supercell_matrix": [[0, 4, 0], [2, -1, -1], [-5, -2, 0]], "nearest_image_Å": 12.3, "means_over_directions_in_r²SCAN": {"optical_permittivity": 6.64, "static_permittivity": 10.0, "mean_longitudinal_optical_phonon_meV": 121}, "masses_of_one_band_and_valley_in_HSE06": {"electron": {"density_of_states": 0.35, "harmonic_mean": 0.34}, "hole": {"density_of_states": 1.6, "harmonic_mean": 0.68}}}, "notes_on_the_results": {"notes_with_values_in_HSE06_unless_they_name_another_method": ["Si_i(-1) is never the lowest charge (a negative U), by at least 0.22 eV: 0 and -2 are equal at 3.10 eV from the valence band's edge.", "In HSE06 the curves leave out one or more points at or between the minima, from where the energy or slope breaks from their trend, so barriers beyond that are less sure.", "In DD-r²SCAN and r²SCAN the carrier changes its orbital on the defect between the minima. The curves keep to one orbital, so barriers beyond that change are less sure."]}, "run_times": ["HSE06 relaxation and search for lower electronic states in our DFT code, 3 runs (161 atoms): 21 to 27 s each on one H200.", "HSE06 in our DFT code: both charges' relaxations, the points of both curves, and the searches for lower electronic states (161 atoms): 135 s on one H200.", "HSE06 relaxation of the perfect supercell, and band edges in the primitive cell, in our DFT code (160 atoms): 12 s on one H200.", "HSE06 electron–phonon couplings with the band edges in our DFT code (161 atoms): 83 s on one H200.", "DD-r²SCAN in our DFT code: both charges' relaxations, the points of both curves, and the searches for lower electronic states (161 atoms): 169 s on one H200.", "DD-r²SCAN relaxation of the perfect supercell, and band edges in the primitive cell, in our DFT code (160 atoms): 15 s on one H100.", "HISS in our DFT code: both charges' relaxations, the points of both curves, and the searches for lower electronic states (161 atoms): 158 s on one H200.", "HISS relaxation of the perfect supercell, and band edges in the primitive cell, in our DFT code (160 atoms): 33 s on one H200.", "r²SCAN in our DFT code: both charges' relaxations, the points of both curves, and the searches for lower electronic states (161 atoms): 638 s on 32 vCPUs (AMD EPYC).", "r²SCAN relaxation of the perfect supercell, and band edges in the primitive cell, in our DFT code (160 atoms): 17 s on 32 vCPUs (AMD EPYC)."]}